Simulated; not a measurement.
{"formula": "Tl2O", "space_group": "R-3m", "property": "shifts of the vibrations at Γ with pressure", "method": {"name": "harmonic modes at Γ, from force constants by displacements in r²SCAN+rVV10, in cells with 2% less and more volume, with the shape and atoms relaxed", "program": "The DFT code, with our own scripts for the modes and their slopes", "known_error": "In our tests on 14 insulators without moments, half of 62 measured slopes, all under 10 cm⁻¹ per GPa, were met within 0.4, and nine in ten within 1.1."}, "notes": ["A Grüneisen parameter is −d ln ν/d ln V, and a slope is that times the frequency over the bulk modulus, both at zero pressure and 0 K.", "Under 50 cm⁻¹ neither a Grüneisen parameter nor a slope counts as a value, since a small error in the forces can change them much.", "In our tests, two codes' Grüneisen parameters differed by up to 0.15 for lines above 170 cm⁻¹, and mostly by up to 0.4 for those from 90 to 150, and none under 90 was compared. For a line near 90 cm⁻¹ that pressure softens fast, they were −5.9 and −4.4.", "Polar modes are taken at their transverse frequencies.", "The vibrations are calculated without spin–orbit coupling, which can shift them with such heavy atoms.", "The remaining notes are on the crystal's structure and ground state.", "With spin–orbit coupling a gap in r²SCAN+rVV10 is usually too narrow, so it needn't be nearer the real one than the gap without."], "caution": "Some of these results are doubtful; see the notes after them.", "structure": {"cell": {"a": 3.502, "c": 38.315}, "sites": [["Tl", "6c", 0, 0, 0.1225], ["Tl", "6c", 0, 0, 0.2897], ["O", "6c", 0, 0, 0.4165]], "relaxed_in": "r²SCAN+rVV10", "starting_structure": "a measured one from the Crystallography Open Database"}, "values": {"highest_mode_slope_cm-1_per_GPa": 5.4, "highest_mode_gruneisen_parameter": 0.37, "least_gruneisen_parameter_of_modes_from_50_cm-1": -0.76, "modes": [{"frequency_cm-1": 17, "symmetry": "Eg", "allowed_in": "Raman", "gruneisen_parameter": null, "slope_cm-1_per_GPa": null, "kinetic_energy_and_motion": "Tl 96%"}, {"frequency_cm-1": 32, "symmetry": "A1g", "allowed_in": "Raman", "gruneisen_parameter": null, "slope_cm-1_per_GPa": null, "kinetic_energy_and_motion": "Tl 96%"}, {"frequency_cm-1": 43, "symmetry": "Eu", "allowed_in": "infrared", "gruneisen_parameter": null, "slope_cm-1_per_GPa": null, "kinetic_energy_and_motion": "Tl 100%"}, {"frequency_cm-1": 45, "symmetry": "Eg", "allowed_in": "Raman", "gruneisen_parameter": null, "slope_cm-1_per_GPa": null, "kinetic_energy_and_motion": "Tl 100%"}, {"frequency_cm-1": 106, "symmetry": "A2u", "allowed_in": "infrared", "gruneisen_parameter": 0.4, "slope_cm-1_per_GPa": 1.7, "kinetic_energy_and_motion": "Tl 100%"}, {"frequency_cm-1": 112, "symmetry": "A1g", "allowed_in": "Raman", "gruneisen_parameter": 0.9, "slope_cm-1_per_GPa": 3.6, "kinetic_energy_and_motion": "Tl 100%"}, {"frequency_cm-1": 150, "symmetry": "Eu", "allowed_in": "infrared", "gruneisen_parameter": 1.9, "slope_cm-1_per_GPa": 10.6, "kinetic_energy_and_motion": "O 96%"}, {"frequency_cm-1": 155, "symmetry": "Eg", "allowed_in": "Raman", "gruneisen_parameter": 2.0, "slope_cm-1_per_GPa": 11.4, "kinetic_energy_and_motion": "O 96%"}, {"frequency_cm-1": 311, "symmetry": "A2u", "allowed_in": "infrared", "gruneisen_parameter": -0.76, "slope_cm-1_per_GPa": -8.5, "kinetic_energy_and_motion": "O 96%"}, {"frequency_cm-1": 409, "symmetry": "A1g", "allowed_in": "Raman", "gruneisen_parameter": 0.37, "slope_cm-1_per_GPa": 5.4, "kinetic_energy_and_motion": "O 96%"}], "bulk_modulus_GPa": 28, "percent_change_of_axes_for_1_percent_of_volume": {"a": 0.2, "c": 0.61}}, "ground_state": {"method": "r²SCAN+rVV10", "program": "dft", "energy_above_hull_meV_per_atom": 0, "magnetic_order": "none"}, "notes_on_the_results": {"notes": ["The lowest frequency is too near zero to tell whether the crystal would distort, since for such a vibration a real one under 20 cm⁻¹ can't be told from an imaginary one.", "A separate calculation of its harmonic spectrum, by frozen waves, found no imaginary mode at its own wavevectors.", "The remaining notes are on the crystal's structure and ground state.", "At its size, the gap in r²SCAN+rVV10 is typically 20 to 40% too narrow, by our tests, and can be under half the real one."]}, "run_times": {"this_property": ["r²SCAN+rVV10 relaxation in a fixed cell, 5 runs (6 atoms, 289 k-points): from 5 s (1 step) to 9 s (4 steps) on 16 vCPUs (AMD EPYC), summing to 33 s.", "r²SCAN+rVV10 finite-difference Γ-point phonons with their ground state, 4 runs (6 atoms): from 33 s to 60 s (both of those: 675 k-points) on 16 vCPUs (Intel Xeon), summing to 3.1 min.", "Together these used 58 vCPU-minutes."]}}